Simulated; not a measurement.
{"formula": "YMgNi4", "space_group": "F-43m", "property": "electric field gradients and quadrupole couplings", "method": {"name": "r²SCAN", "program": "our DFT code", "known_error": "In our tests on 74 crystals, none a known magnet or with a U, 83 quadrupole couplings lay typically 10% from the measured ones, but small ones can be far off, and in four salts with nearly degenerate d orbitals Fe's Mössbauer splittings were mostly 1.6 to 3 times too large."}, "notes": ["The gradients are for atoms at rest. Vzz is the tensor's principal value of largest size. A coupling is the size of eQVzz/h, for the isotope's tabulated quadrupole moment Q (Stone, IAEA, INDC(NDS)-0833, 2021).", "The gradient at Ni is less sure than the known error says. In our repeats of gradients over 0.3 × 10²¹ V/m² that passed our other checks, our DFT code's and VASP's sizes differed by over a quarter at 17 of 48 sites of Ni and 12 of 44 of Ir, against 4% of all others.", "The gradients are those of the magnetic state, whose order, uneven filling of the orbitals or slight distortion can give a site a gradient or an asymmetry that the structure's symmetry forbids. Where it makes a site's atoms differ, the largest is given. An NQR line leaves out the hyperfine field of that order, which would split it."], "caution": "The crystal's structure or ground state is in some doubt; see the notes after the results.", "structure": {"cell": {"a": 6.943}, "sites": [["Y", "4a", 0, 0, 0], ["Mg", "4c", 0.25, 0.25, 0.25], ["Ni", "16e", 0.6236, 0.6236, 0.6236]], "relaxed_in": "r²SCAN", "starting_structure": "a calculated one from the Materials Project"}, "values": {"sites": {"Y": {"Vzz_1e21_V_per_m2": 0.0}, "Mg": {"Vzz_1e21_V_per_m2": 0.0}, "Ni": {"Vzz_1e21_V_per_m2": -1.93, "asymmetry": 0.0, "Vzz_axis": "along ⟨111⟩", "isotope": "61Ni", "quadrupole_coupling_size_MHz": 7.55, "highest_NQR_line_MHz": 3.78}}}, "ground_state": {"method": "r²SCAN", "program": "our DFT code", "energy_above_hull_meV_per_atom": 0, "magnetic_order": "ferromagnetic", "kind_of_order_is_decided_in_this_method": false}, "notes_on_the_results": {"notes": ["By Löwdin's projections, Ni's d orbitals hold 8.91 electrons, and dxy + dx²−y² − (dxz + dyz)/2 − dz² is +0.13, with z along the axis of Vzz. These counts move charge from anions to cations, so they compare only between sites with like neighbours, and to about 0.03 electron. A positive imbalance makes Vzz more positive, but uneven p orbitals, which aren't counted, often outweigh it.", "The remaining notes are on the crystal's structure and ground state.", "The magnetic order is undecided, since the lowest states are too close to rank with confidence. DFT often gives a metal weak moments that the real one lacks, so this one's may not be real."]}, "run_times": {"this_property": ["Our DFT code, r²SCAN single point with electric field gradients (6 atoms, 17×17×17 k-mesh, spin-polarised): 44 s on 16 vCPUs (Intel Xeon).", "Our DFT code, r²SCAN single point with electric field gradients (6 atoms, 13×13×13 k-mesh, spin-polarised): 82 s on 4 vCPUs (Intel Xeon).", "Our DFT code, r²SCAN single point (6 atoms, 1,024 k-points, spin-polarised): 31 s on 4 vCPUs (AMD EPYC).", "Together these used 19 vCPU-minutes."]}}